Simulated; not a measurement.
{"formula": "Cs2InAs", "space_group": "Amm2", "property": "relaxed structure and formation energy", "method": {"name": "r²SCAN+rVV10", "program": "dft"}, "notes": ["A learned potential took the relaxation's first steps, and DFT finished it. No distortion of lower symmetry was looked for, except any that an order of spins or orbitals brings, so the crystal may be unstable against one.", "The hull is built from a list of measured and predicted phases of these elements, in the same method. Most of those were relaxed by a learned potential and then loosely by DFT, which in a few left the potential's cell as it was.", "A label such as Cs1 counts that element's sites, in the structure's order.", "The formation energy is relative to bcc Cs, fcc In and grey As.", "Our list of phases has no other structure of this formula, so none was compared."], "caution": "Some of these results are doubtful; see the notes after them.", "structure": {"cell": {"a": 4.306, "b": 5.7, "c": 13.902}, "sites": [["Cs", "2a", 0, 0, 0], ["Cs", "2b", 0.5, 0, 0.3058], ["In", "2a", 0, 0, 0.6968], ["As", "2b", 0.5, 0, 0.5796]], "relaxed_in": "r²SCAN+rVV10", "before_relaxation": {"source": "a calculated one from the Alexandria database", "space_group": "Amm2", "cell": {"a": 4.409, "b": 5.814, "c": 14.146}, "sites": [["Cs", "2a", 0, 0, 0], ["Cs", "2b", 0.5, 0, 0.3027], ["In", "2a", 0, 0, 0.6939], ["As", "2b", 0.5, 0, 0.5772]]}}, "values": {"formation_energy_eV_per_atom": -0.478, "energy_above_hull_meV_per_atom": 85, "cohesive_energy_eV_per_atom": 2.29, "band_gap_eV": 0.4, "gap_is_direct": false, "least_direct_gap_eV": 0.43, "density_g_per_cm3": 4.43, "volume_Å3_per_atom": 42.65, "magnetic_order": "none", "dimensions_of_bonding": 3, "is_polar": true, "nearest_neighbours_Å": {"In–As": 2.7, "Cs–As": 3.74}, "neighbours": {"Cs1": "4 As at 3.74 Å [CsAs₄, all to one side, with angles of 70, 99 and 146°]", "Cs2": "3 As (1 at 3.81 and 2 at 4.24 Å) and 4 In at 3.88 Å", "In": "2 As at 2.70 Å (106° apart)", "As": "2 In at 2.70 Å (106° apart) and 7 Cs (4 at 3.74, 1 at 3.81 and 2 at 4.24 Å)"}, "lowest_mixture_of_other_formulas": [{"formula": "Cs6InAs3", "space_group": "P2_1/m", "share_of_atoms": 0.473, "formation_energy_eV_per_atom": -0.614, "structure_is_from": "the Materials Project"}, {"formula": "Cs5In3As4", "space_group": "P2_1/c", "share_of_atoms": 0.324, "formation_energy_eV_per_atom": -0.643, "structure_is_from": "the Materials Project"}, {"formula": "Cs2In3", "space_group": "I4/mmm", "share_of_atoms": 0.203, "formation_energy_eV_per_atom": -0.314, "structure_is_from": "the Materials Project"}], "energy_above_that_mixture_meV_per_atom": 85}, "notes_on_the_results": {"notes": ["With a gap as narrow as this crystal's, r²SCAN+rVV10 can put the wrong valley lowest, as it does in Ge.", "No moments survive from a start with parallel spins.", "The band gap is indirect, from a point near k = (0, 0.54, 0) to the zone-boundary point k = (0.5, 0.5, 0.5). The least direct gap lies at a point near k = (0, 0.55, 0). Here k is in the reciprocal axes of the conventional cell.", "In r²SCAN+rVV10, a gap as narrow as this crystal's is often half the real one, or less."], "on_the_method": {"known_error": "On compounds with a large volume per atom in our tests, it missed measured formation enthalpies by 0.06 eV per atom and volumes by 1.7% on average. Its competing phases and elements may have used any of our builds. Put on one zero, their energies agreed within 0.13 meV per atom in nine of ten, but about one magnetic run in fifty ended in another state."}}, "run_times": {"relaxation_and_ground_state": ["The learned potential PET-MAD, first guess at the structure, which DFT may not use (4 atoms): 10 s on 4 vCPUs (AMD EPYC).", "r²SCAN+rVV10 single point (4 atoms, 48 k-points, spin-polarised): 6 s on 4 vCPUs (AMD EPYC).", "r²SCAN+rVV10 relaxation, 2 runs (4 atoms): 14 s (120 k-points, 6 steps) and 14 s (240 k-points, 3 steps) on 4 vCPUs (AMD EPYC).", "r²SCAN+rVV10 single point with band energies, 3 runs (4 atoms, 144 k-points): from 7 s (bands at 11 k-points) to 30 s (bands at 138 k-points) on 4 vCPUs, summing to 47 s.", "Together these used 6.1 vCPU-minutes."]}}